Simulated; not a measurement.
{"formula": "SrReCl6", "space_group": "R-3", "property": "magnetic ground state among collinear orders", "method": {"name": "r²SCAN+rVV10", "program": "dft", "known_error": "On insulators without a U in our tests, it told rightly whether a magnet has a net moment or is an antiferromagnet in 124 of 135, missed measured ordered moments by 0.4 μB on average, and gave an order to 9 of 22 that really have none. Its competing phases and elements may have used any of our builds. Put on one zero, their energies agreed within 0.13 meV per atom in nine of ten, but about one magnetic run in fifty ended in another state."}, "notes": ["The moments are spins alone, and a site's is that within a sphere whose radius is about 0.4 of its atom's shortest bond. That holds only a third to three quarters of a 4d or 5d ion's spin.", "The values with spin–orbit coupling rest on a further run, with no atom moved and the spins started along c. All the others leave it out.", "Without a U, the gap in r²SCAN+rVV10 of a compound with moments on an open d shell can be several times too narrow.", "With spin–orbit coupling a gap in r²SCAN+rVV10 is usually too narrow, so it needn't be nearer the real one than the gap without.", "The magnetic orders were compared without spin–orbit coupling, which is strong on Re, and can change which is lowest."], "caution": "Some of these results are doubtful; see the notes after them.", "structure": {"cell": {"a": 6.38, "c": 17.845}, "sites": [["Sr", "3a", 0, 0, 0], ["Re", "3b", 0, 0, 0.5], ["Cl", "18f", 0.0117, 0.3859, 0.0909]], "relaxed_in": "r²SCAN+rVV10", "starting_structure": "a calculated one from the Alexandria database"}, "values": {"magnetic_order": "antiferromagnetic", "kind_of_order_is_decided_in_this_method": true, "net_moment_μB_per_formula_unit": 0.0, "site_moments_μB": {"Re": [1.81, -1.81], "Cl": [0.05, -0.05]}, "with_spin_orbit": {"sizes_of_spin_moments_μB": {"Re": 1.77}}, "without_it_on_the_same_k_points": {"sizes_of_spin_moments_μB": {"Re": 1.81}}, "list_of_orders": [{"order": "the ground state's order (spins opposed in 2/3 of the Re–Re pairs at 6.38 Å and 2/3 at 7.00 Å)", "energy_meV_per_magnetic_atom": -7.6}, {"order": "spins opposed in 2/3 of the Re–Re pairs at 6.38 Å and 1/3 at 7.00 Å", "energy_meV_per_magnetic_atom": -6.7}, {"order": "spins opposed in none of the Re–Re pairs at 6.38 Å and all at 7.00 Å", "energy_meV_per_magnetic_atom": -6.1}, {"order": "parallel spins", "energy_meV_per_magnetic_atom": 0}]}, "ground_state": {"method": "r²SCAN+rVV10", "program": "dft", "energy_above_hull_meV_per_atom": 22}, "notes_on_the_results": {"notes": ["By their coarse meshes of k-points, the list's energies can be several meV off.", "Spins are opposed in 2/3 of the Re–Re pairs at 6.38 Å and in 2/3 at 7.00 Å. The spins form alternating (012) layers, 4.7 Å apart. With its spins parallel, the net moment is 3.00 μB per formula unit, which counts the spin outside the spheres too.", "This is the lowest state found from five collinear starts. The list's distances and energies, per Re, are from rougher runs with fewer k-points, on the structure relaxed from parallel spins. With the full k-points, and relaxed only where that promised a gain, this state lies 7.6 meV per Re below parallel spins. Relaxing this order promised next to no gain, so its structure is the one to which the parallel start relaxed. The list leaves out the state without moments, which lies at +1364."]}}